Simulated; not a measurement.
{"formula": "Mg5AuIn4", "space_group": "P4/mmm", "property": "plasma frequency and Fermi velocity", "method": {"name": "r²SCAN", "program": "The DFT code and BoltzTraP2 26.3.1", "known_error": "In our tests on 28 metals, its plasma frequencies missed the measured ones by 13% in the median and were mostly too high, most of all in the magnets Fe and FeSn, at 1.7 and 2.6 times the measured."}, "notes": ["BoltzTraP2 interpolated the bands from 12040 irreducible k-points. The sums over the Fermi surface are at 300 K, without spin–orbit coupling. The plasma frequency is Drude's, unscreened. All electrons are taken to have one mean free path λ, which isn't calculated. Correlations that make electrons heavier are left out."], "caution": "The crystal's structure or ground state is in some doubt; see the notes after the results.", "structure": {"cell": {"a": 3.224, "c": 20.913}, "sites": [["Mg", "1a", 0, 0, 0], ["Mg", "2g", 0, 0, 0.2096], ["Mg", "2g", 0, 0, 0.4214], ["Au", "1d", 0.5, 0.5, 0.5], ["In", "2h", 0.5, 0.5, 0.1049], ["In", "2h", 0.5, 0.5, 0.3137]], "relaxed_in": "r²SCAN", "starting_structure": "a calculated one from the Alexandria database"}, "values": {"plasma_frequency_eV": 8.53, "rms_fermi_velocity_1e5_m_per_s": 12.8, "resistivity_times_mean_free_path_1e-16_ohm_m2": 9.17, "lowest_plasma_frequency_eV": 7.33, "highest_plasma_frequency_eV": 9.07, "resistivity_times_mean_free_path_along_best_axis_1e-16_ohm_m2": 8.29, "resistivity_times_mean_free_path_along_worst_axis_1e-16_ohm_m2": 11.6}, "ground_state": {"method": "r²SCAN", "program": "dft", "energy_above_hull_meV_per_atom": 11, "magnetic_order": "none"}, "notes_on_the_results": {"notes": ["The plasma frequency is 9.07 eV in the ab plane and 7.33 along c, with a root mean square of 8.53. On their own k-mesh, these sums have 0.37 states per eV and atom at the Fermi level.", "The resistivity times λ is 8.29 × 10⁻¹⁶ Ω m² in the ab plane and 11.6 along c, with a harmonic mean of 9.17.", "The remaining notes are on the crystal's structure and ground state.", "The crystal's relaxation moved far from the starting structure."]}, "run_times": {"this_property": ["r²SCAN single point with band energies (10 atoms, 196 k-points, bands at 56 k-points): 18 s on 4 vCPUs (AMD EPYC).", "r²SCAN single point with band energies, 20 runs (10 atoms, 196 k-points): from 10 s (bands at 120 k-points) to 37 s (bands at 1,720 k-points) on 16 vCPUs (AMD EPYC), summing to 8.8 min.", "BoltzTraP2, band interpolation and Boltzmann transport, 5 runs (10 atoms, 8 bands): from 15 s (56 irreducible k-points) to 45 s (1,617 irreducible k-points) on 4 vCPUs, summing to 1.9 min.", "BoltzTraP2, band interpolation and Boltzmann transport, 2 runs (10 atoms, 8 bands): 2.0 min (4,350 irreducible k-points) and 13 min (12,040 irreducible k-points) on 32 vCPUs (AMD EPYC).", "Together these used 10 vCPU-hours."]}}